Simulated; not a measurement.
{"formula": "KGaF4", "space_group": "Pnma", "property": "relaxed structure and formation energy", "method": {"name": "r²SCAN", "program": "dft", "known_error": "On oxides and halides in our tests, it missed measured formation enthalpies by 0.07 eV per atom and volumes by 1% on average. Its competing phases and elements may have used any of our builds. Put on one zero, their energies agreed within 0.13 meV per atom in nine of ten, but about one magnetic run in fifty ended in another state."}, "notes": ["A learned potential took the relaxation's first steps, and DFT finished it. No distortion of lower symmetry was looked for, except any that an order of spins or orbitals brings, so the crystal may be unstable against one.", "The hull is built from a list of measured and predicted phases of these elements, in the same method. Most of those were relaxed by a learned potential and then loosely by DFT, which in a few left the potential's cell as it was.", "A label such as K1 counts that element's sites, in the structure's order.", "The formation energy is relative to bcc K, α-Ga and F₂ molecules.", "The gap of a halide in r²SCAN is typically 25 to 35% too narrow, by our tests."], "values": {"formation_energy_eV_per_atom": -3.028, "energy_above_hull_meV_per_atom": 0, "cohesive_energy_eV_per_atom": 4.23, "band_gap_eV": 6.53, "gap_is_direct": true, "least_direct_gap_eV": 6.53, "density_g_per_cm3": 3.53, "volume_Å3_per_atom": 14.47, "magnetic_order": "none", "dimensions_of_bonding": 3, "is_polar": false, "nearest_neighbours_Å": {"Ga–F": 1.83, "K–F": 2.62}, "neighbours": {"K1": "7 F (4 at 2.62, 2 at 2.64 and 1 at 2.85 Å)", "K2": "9 F at 2.67 to 3.04 Å", "Ga": "6 F (2 at 1.83, 1 at 1.93 and 3 at 1.94 Å) [GaF₆ octahedron]", "F1, F2 and F5": "2 Ga at 1.93 to 1.94 Å (149 to 160° apart) and 1 K at 2.85 to 3.04 Å", "F3 and F4": "1 Ga at 1.83 Å and 3 K at 2.62 to 2.70 Å"}, "shortest_distances_of_other_pairs_Å": {"Ga–Ga": 3.72, "K–Ga": 3.74, "K–K": 3.81}, "lowest_mixture_of_other_formulas": [{"formula": "K2GaF5", "space_group": "C2/m", "share_of_atoms": 0.667, "formation_energy_eV_per_atom": -3.066, "structure_is_by_analogy": true}, {"formula": "GaF3", "space_group": "R-3c", "share_of_atoms": 0.333, "formation_energy_eV_per_atom": -2.903, "structure_is_from": "the Materials Project"}], "energy_above_that_mixture_meV_per_atom": -16}, "measured": ["Measured at an unlisted temperature: a = 12.211 Å, b = 7.496 Å and c = 7.635 Å (Courbion et al., Journal of Solid State Chemistry, 1989; COD 1000272). The relaxed volume is 0.6% smaller. In the measured cell, the relaxed fractional coordinates put every atom within 0.08 Å of its measured place.", "Measured: volume 14.56 Å³/atom (diffraction)."], "structure": {"cell": {"a": 12.185, "b": 7.47, "c": 7.631}, "sites": [["K", "4c", 0.0133, 0.25, 0.1244], ["K", "4c", 0.0289, 0.25, 0.6259], ["Ga", "8d", 0.248, 0.5009, 0.3751], ["F", "4c", 0.2811, 0.25, 0.3348], ["F", "4c", 0.2867, 0.25, 0.9158], ["F", "8d", 0.1003, 0.0432, 0.3641], ["F", "8d", 0.1046, 0.0462, 0.8865], ["F", "8d", 0.2448, 0.0451, 0.6251]], "relaxed_in": "r²SCAN", "before_relaxation": {"source": "a measured one from the Crystallography Open Database", "space_group": "Pnma", "cell": {"a": 12.211, "b": 7.496, "c": 7.635}, "sites": [["K", "4c", 0.018, 0.25, 0.1237], ["K", "4c", 0.0253, 0.25, 0.6242], ["Ga", "8d", 0.2491, 0.5004, 0.3751], ["F", "4c", 0.2805, 0.25, 0.342], ["F", "4c", 0.2833, 0.25, 0.9076], ["F", "8d", 0.1024, 0.0426, 0.3716], ["F", "8d", 0.1043, 0.0437, 0.8837], ["F", "8d", 0.248, 0.0358, 0.6246]]}}, "notes_on_the_results": {"notes": ["Through its 6 F, Ga shares corners with 4 Ga (Ga–F–Ga 149 to 160°). That count leaves out K.", "Another structure of this formula, one built by analogy with a form of KAlF₄, in space group P2_1/m, is level with the crystal, and has nearly the same volume.", "The relaxed crystal is itself among the listed phases, one from the Materials Project, and the Materials Project or the COD lists a sample in its space group.", "No moments survive from a start with parallel spins.", "The band gap is direct, at Γ. The valence bands are as high at the zone-boundary point k = (0.5, 0, 0), to within 0.01 eV. Here k is in the reciprocal axes of the conventional cell."]}, "run_times": {"relaxation_and_ground_state": ["The learned potential PET-MAD, first guess at the structure, which DFT may not use (48 atoms): 22 s on 4 vCPUs (AMD EPYC).", "r²SCAN single point, 2 runs (48 atoms): 18 s (18 k-points, spin-polarised) and 21 s (75 k-points) on 16 vCPUs (Intel Xeon).", "r²SCAN relaxation (48 atoms, 18 k-points, 4 steps): 13 s on 16 vCPUs (Intel Xeon).", "r²SCAN single point with band energies, 2 runs (48 atoms, 18 k-points): 13 s (bands at 8 k-points) and 28 s (bands at 37 k-points) on 16 vCPUs.", "Together these used 26 vCPU-minutes."]}}